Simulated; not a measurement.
{"formula": "ZnSiF6", "space_group": "R-3", "property": "relaxed structure and formation energy", "method": {"name": "r²SCAN", "program": "dft", "known_error": "On oxides and halides in our tests, it missed measured formation enthalpies by 0.07 eV per atom and volumes by 1% on average. Its competing phases and elements may have used one too. Put on one zero, their energies agreed within 0.13 meV per atom in nine of ten, but about one magnetic run in fifty ended in another state."}, "notes": ["A learned potential took the relaxation's first steps, and DFT finished it. No distortion of lower symmetry was looked for, except any that an order of spins or orbitals brings, so the crystal may be unstable against one.", "The hull is built from a list of measured and predicted phases of these elements, in the same method. Most of those were relaxed by a learned potential and then loosely by DFT, which in a few left the potential's cell as it was.", "The formation energy is relative to hcp Zn, diamond Si and F₂ molecules.", "Our list of phases has no other structure of this formula, so none was compared.", "The gap of a halide in r²SCAN is typically 25 to 35% too narrow, by our tests."], "values": {"formation_energy_eV_per_atom": -3.115, "energy_above_hull_meV_per_atom": 0, "cohesive_energy_eV_per_atom": 4.54, "band_gap_eV": 6.86, "gap_is_direct": false, "least_direct_gap_eV": 7.03, "density_g_per_cm3": 3.9, "volume_Å3_per_atom": 11.04, "magnetic_order": "none", "dimensions_of_bonding": 3, "is_polar": false, "nearest_neighbours_Å": {"Si–F": 1.69, "Zn–F": 2.02}, "neighbours": {"Zn": "6 F at 2.02 Å [ZnF₆ octahedron]", "Si": "6 F at 1.69 Å [SiF₆ octahedron]", "F": "1 Si at 1.69 Å and 1 Zn at 2.02 Å (Si–F–Zn 144°)"}, "shortest_distances_of_other_pairs_Å": {"Zn–Si": 3.54}, "lowest_mixture_of_other_formulas": [{"formula": "SiF4", "space_group": "I-43m", "share_of_atoms": 0.625, "formation_energy_eV_per_atom": -3.381, "structure_is_from": "the Materials Project"}, {"formula": "ZnF2", "space_group": "P4_2/mnm", "share_of_atoms": 0.375, "formation_energy_eV_per_atom": -2.591, "structure_is_from": "the Materials Project"}], "energy_above_that_mixture_meV_per_atom": -31}, "structure": {"cell": {"a": 4.873, "c": 12.89}, "sites": [["Zn", "3a", 0, 0, 0], ["Si", "3b", 0, 0, 0.5], ["F", "18f", 0.0342, 0.4015, 0.2424]], "relaxed_in": "r²SCAN", "before_relaxation": {"source": "a calculated one, made by putting other elements into a structure from the Materials Project or the Crystallography Open Database and relaxing it with the learned potential PET-OMat", "space_group": "R-3", "cell": {"a": 5.114, "c": 12.873}, "sites": [["Zn", "3a", 0, 0, 0], ["Si", "3b", 0, 0, 0.5], ["F", "18f", 0.0352, 0.4247, 0.2432]]}}, "notes_on_the_results": {"notes": ["Through its 6 F, Zn shares corners with 6 Si. Through its 6 F, Si shares corners with 6 Zn.", "The relaxed crystal is itself among the listed phases, one built by analogy with a form of ZnSnF₆.", "No moments survive from a start with parallel spins.", "The band gap is indirect, from the zone-boundary point k = (0, 0.5, 1) to Γ. The least direct gap lies at Γ. Here k is in the reciprocal axes of the conventional cell."]}, "run_times": {"relaxation_and_ground_state": ["The learned potential PET-MAD, first guess at the structure, which DFT may not use (8 atoms): 13 s on 4 vCPUs (Intel Xeon).", "r²SCAN single point, 2 runs (8 atoms): 7 s (100 k-points, spin-polarised) and 7 s (432 k-points) on 4 vCPUs (AMD EPYC).", "r²SCAN relaxation (8 atoms, 100 k-points, 7 steps): 8 s on 4 vCPUs (AMD EPYC).", "r²SCAN single point with band energies, 2 runs (8 atoms, 100 k-points): 5 s (bands at 25 k-points) and 7 s (bands at 145 k-points) on 4 vCPUs (AMD EPYC).", "Together these used 3.1 vCPU-minutes."]}}